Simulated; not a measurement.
{"formula": "SnSi2As4", "space_group": "P-42m", "property": "lattice thermal conductivity", "of": {"temperature_K": 600}, "method": {"name": "the phonons' Boltzmann equation with three-phonon, four-phonon and isotope scattering but none by electrons, and wave-like tunnelling between branches, on forces from r²SCAN", "program": "The DFT code, phono3py 4.13 and FourPhonon 1.3, with our own scripts for the force constants", "known_error": "In our test of r²SCAN near 300 K on 44 crystals that are bonded in three dimensions, it lay typically 13% above single crystals' measured values and 50% above polycrystals', and one in ten was off by a factor of 2. None of those was a metal or a magnet, or held hydrogen."}, "notes": ["Sn and Si are ordered here on sites with like surroundings, over which a real sample may mix them at random. The conductivity is the ordered model's. Scattering by disorder is left out, so the disordered alloy's may be several times lower, above all where it mixes unlike masses.", "The conductivity is a mean over directions, for the perfect lattice as it is at 0 K, whether or not that survives to this temperature.", "The force constants were fitted to the forces in 148 randomly displaced supercells, without the long-range forces of Born charges, for which the crystal's gap in r²SCAN is too narrow.", "The strongest bonds set the cubic forces' share, which says little of a loosely held atom.", "The carriers' medians are weighted by the heat that each mode carries, and that of the free path needn't be the product of the other two. These medians follow whichever modes still carry the heat, so more scattering can raise them.", "Branches are counted from the lowest at each wavevector.", "The phonons' mesh has 1,859 wavevectors, and a listed mode's share of the heat is that of all its equivalent wavevectors together. The modes nearest Γ also stand for the longer waves that the mesh misses, so their shares, and those of the lowest frequencies, depend on the mesh.", "Tunnelling between branches is in the conductivity, and is left out of the shares of the heat and of the medians.", "The grains' walls are taken to scatter every phonon. The values by axis within one grain include tunnelling.", "As calculated, the crystal has no gap, or one of under 0.1 eV. Heat that electrons carry, which is most of a good metal's, is left out, and so is their scattering of phonons.", "The heat capacity and the diffusivity too are the vibrations' alone.", "Wavevectors q are in the reciprocal axes of the conventional cell.", "The values leave out spin–orbit coupling."], "caution": "The crystal's structure or ground state is in some doubt; see the notes after the results.", "values": {"conductivity_W_per_m_K": 5.7, "conductivity_by_axis_W_per_m_K": {"a": 6.5, "b": 6.5, "c": 4.0}, "isotopically_pure_conductivity_W_per_m_K": 5.8, "conductivity_in_100_nm_grains_W_per_m_K": 3.7, "conductivity_by_axis_within_one_100_nm_grain_W_per_m_K": {"a": 4.3, "b": 4.3, "c": 2.5}, "frequency_below_which_heat_is_carried_in_100_nm_grains_cm-1": {"50%": 62, "90%": 146}, "percent_of_heat_by_the_lowest_three_branches_in_100_nm_grains": 67, "lattice_thermal_diffusivity_mm2_per_s": 3.4, "isochoric_heat_capacity_MJ_per_m3_K": 1.69, "heat_carriers": {"median_free_path_nm": 37, "median_speed_km_per_s": 2.2, "median_lifetime_ps": 16, "percent_of_heat_capacity_that_carries_half_the_heat": 1.9}, "frequency_below_which_heat_is_carried_cm-1": {"50%": 53, "90%": 114}, "percent_of_heat_by_frequency_cm-1": {"0 to 20": 9, "20 to 40": 24, "40 to 60": 29, "60 to 80": 16, "80 to 100": 8, "100 to 120": 4, "120 to 140": 2, "140 to 160": 1, "160 to 180": 1, "over 180": 4}, "percent_of_heat_by_branch": {"1": 24, "2": 26, "3": 27, "4": 4, "5": 3, "6": 3, "7 to 21": 13}, "modes_that_carry_the_most_heat": [{"branch": 3, "at": "q = (1/13, 0, 0)", "equivalent_wavevectors": 4, "frequency_cm-1": 21, "speed_km_per_s": 4.3, "lifetime_ps": 120, "percent_of_heat": 3.6}, {"branch": 2, "at": "q = (1/13, 0, 0)", "equivalent_wavevectors": 4, "frequency_cm-1": 16, "speed_km_per_s": 3.2, "lifetime_ps": 120, "percent_of_heat": 2.0}, {"branch": 3, "at": "q = (1/13, 0, 1/11)", "equivalent_wavevectors": 8, "frequency_cm-1": 31, "speed_km_per_s": 4.2, "lifetime_ps": 37, "percent_of_heat": 2.0}, {"branch": 3, "at": "q = (0, 0, 1/11)", "equivalent_wavevectors": 2, "frequency_cm-1": 22, "speed_km_per_s": 4.2, "lifetime_ps": 110, "percent_of_heat": 1.8}, {"branch": 1, "at": "q = (1/13, 0, 1/11)", "equivalent_wavevectors": 8, "frequency_cm-1": 16, "speed_km_per_s": 2.2, "lifetime_ps": 120, "percent_of_heat": 1.8}, {"branch": 1, "at": "q = (1/13, 0, 0)", "equivalent_wavevectors": 4, "frequency_cm-1": 13, "speed_km_per_s": 2.6, "lifetime_ps": 150, "percent_of_heat": 1.7}, {"branch": 2, "at": "q = (1/13, 0, 1/11)", "equivalent_wavevectors": 8, "frequency_cm-1": 21, "speed_km_per_s": 3.0, "lifetime_ps": 58, "percent_of_heat": 1.6}, {"branch": 3, "at": "q = (2/13, 1/13, 1/11)", "equivalent_wavevectors": 16, "frequency_cm-1": 54, "speed_km_per_s": 4.2, "lifetime_ps": 20, "percent_of_heat": 1.6}], "heat_capacity_weighted_anharmonic_linewidth_percent_of_frequency": 1.3, "cubic_forces_at_classical_thermal_displacements_percent_of_harmonic": 22, "four_phonon_percent_of_heat_carrying_phonons_scattering": 13, "tunnelling_percent_of_conductivity": 2}, "structure": {"cell": {"a": 5.406, "c": 5.717}, "sites": [["Sn", "1a", 0, 0, 0], ["Si", "2f", 0.5, 0, 0.5], ["As", "4n", 0.2889, 0.2889, 0.2479]], "relaxed_in": "r²SCAN", "starting_structure": "a calculated one from the Alexandria database"}, "ground_state": {"method": "r²SCAN", "program": "dft", "energy_above_hull_meV_per_atom": 69, "magnetic_order": "none"}, "notes_on_the_results": {"notes": ["The conductivity would be 17% higher without four-phonon scattering, and 2% lower in the relaxation-time approximation.", "Our own correction for the longest sound waves, which phono3py's mesh samples poorly, gives 8% of the conductivity.", "By the fitted force constants, the lowest optical mode at Γ is 77 cm⁻¹, with 57% of its kinetic energy on As, 32% on Sn and 10% on Si; and the lowest mode of the waves that double the cell, at A, is 41 cm⁻¹, with 51% of its kinetic energy on As and 42% on Sn. A mode can be low because its atoms are heavy, so these shares needn't show which atom is held most loosely.", "A separate calculation of its harmonic spectrum, by frozen waves, found no imaginary mode at its own wavevectors.", "The remaining notes are on the crystal's structure and ground state.", "In r²SCAN, a gap as narrow as this crystal's is often half the real one, or less."]}, "run_times": {"this_property": ["Drawing of randomly displaced supercells: 1 s on 4 vCPUs (Intel Xeon).", "r²SCAN single point, 152 runs: from 8 s (21 atoms, 40 k-points) to 27 s (35 atoms, 40 k-points) on 16 vCPUs, summing to 38 min.", "phono3py and FourPhonon, phonon Boltzmann transport with three-phonon scattering and randomly sampled four-phonon processes, after a fit of force constants to given forces (7 atoms, 1,859 three-phonon q-points): 4.1 min on 16 vCPUs (AMD EPYC).", "Together these used 11 vCPU-hours."]}}